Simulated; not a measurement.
{"formula": "Gd3CuAl3Ge2", "space_group": "P-62m", "property": "orbital make-up of the electronic states", "method": {"name": "r²SCAN, with Löwdin's projections of the states", "program": "our DFT code", "known_error": "In our tests on 61 crystals, our DFT code and VASP agreed within 0.05 eV on a centre and 1 point on a share nine times in ten, but another choice of orbitals often changes a share by 10 to 60% of itself, and typically moves a centre by 0.1 eV, or by 0.3 for an early metal's d and 0.7 for a metal's p."}, "notes": ["Our DFT code projects the states on free atoms' orbitals, made orthogonal by Löwdin's method, and our own script averages over energy, so counts and shares are approximate.", "A shell's centre is the mean energy of the middle 80% of its filled states, over all its element's atoms, and its marks are the means around their 10% and 90% points. Its count includes its share of the bonds, so a formally empty shell has one too.", "r²SCAN puts Gd's filled 4f states about 3 eV too high, and its empty ones too low.", "Energies are from the Fermi level, and states are counted down to −12 eV, or −17 for Gd 5d, Al 3p, Ge 4s and Ge 4p. A shell may have gaps between its marks, so its centre is a mean and needn't be a level. Weight in a distant band can pull a mark far out, and the centre too.", "Densities of states are of both spins, and are converged to about 5%, except beside narrow peaks and in dips. Those at the Fermi level are averaged over about 0.1 eV, so beside a steep edge they take in its tail.", "The rest of the states lies in shells that aren't named, such as most elements' outer s, or in no orbital, as between the atoms. Most metals' empty p shells aren't projected on, so their neighbours' counts and shares take in part of that weight.", "The d shell of Gd is wide enough to take in part of the neighbours' states, so its weight in the filled states and at the Fermi level can be too high.", "These states are calculated without spin–orbit coupling, which would split Gd 4f.", "The remaining notes are on the crystal's structure and ground state.", "r²SCAN can choose the wrong magnetic order in a metal."], "caution": "The crystal's structure or ground state is in some doubt; see the notes after the results.", "values": {"filled_shells": {"Gd 5d": {"electrons_per_atom": 2.3, "centre_eV": -2.55, "lower_mark_eV": -7.1, "upper_mark_eV": -0.4}, "Gd 4f": {"electrons_per_atom": 7.0, "centre_eV": -5.29, "lower_mark_eV": -5.4, "upper_mark_eV": -5.2}, "Cu 3d": {"electrons_per_atom": 9.7, "centre_eV": -3.77, "lower_mark_eV": -4.4, "upper_mark_eV": -3.0}, "Al 3p": {"electrons_per_atom": 2.2, "centre_eV": -3.27, "lower_mark_eV": -7.8, "upper_mark_eV": -0.8}, "Ge 4s": {"electrons_per_atom": 1.3, "centre_eV": -8.84, "lower_mark_eV": -9.9, "upper_mark_eV": -4.9}, "Ge 4p": {"electrons_per_atom": 2.9, "centre_eV": -2.76, "lower_mark_eV": -5.4, "upper_mark_eV": -1.1}}, "states_at_the_fermi_level_per_eV_per_atom": 0.39, "mean_states_per_eV_per_atom_in_ranges_from_the_fermi_level": {"−1.5 to 0 eV": 0.39, "−0.3 to 0 eV": 0.45, "0 to 0.3 eV": 0.36, "0 to 1.5 eV": 0.54}, "shares_at_the_fermi_level_percent": {"Gd 5d": 49, "Al 3p": 18, "Ge 4p": 15, "Cu 3d": 5, "Gd 4f": 3, "Ge 4s": 1, "the rest": 10}, "states_at_the_fermi_level_per_eV_per_atom_of_its_element": {"Gd 5d": 0.57, "Gd 4f": 0.037, "Cu 3d": 0.16, "Al 3p": 0.22, "Ge 4s": 0.021, "Ge 4p": 0.26}}, "structure": {"cell": {"a": 7.044, "c": 4.197}, "sites": [["Gd", "3f", 0.4031, 0, 0], ["Cu", "1a", 0, 0, 0], ["Al", "3g", 0.771, 0, 0.5], ["Ge", "2d", "1/3", "2/3", 0.5]], "relaxed_in": "r²SCAN", "starting_structure": "a calculated one from the Open Quantum Materials Database"}, "ground_state": {"method": "r²SCAN", "program": "our DFT code", "energy_above_hull_meV_per_atom": 0, "magnetic_order": "antiferromagnetic"}, "notes_on_the_results": {"notes": ["Within 1.5 eV of the Fermi level the density of states, per eV and atom and averaged over about 0.1 eV, is highest (1.45) at the upper end of that range. Within 1.5 eV of the Fermi level it is lowest (0.20) at −0.90 eV.", "The remaining notes are on the crystal's structure and ground state.", "In its magnetic order, a distortion strains the crystal by up to 0.3% and shifts atoms by up to 0.01 Å, which is averaged out in the structure that is given."]}, "run_times": {"this_property": ["Our DFT code, r²SCAN single point with density of states (18 atoms, 135 k-points, 960-point k-mesh for the density of states, spin-polarised): 7.5 min on 16 vCPUs (Intel Xeon)."]}}